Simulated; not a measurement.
{"formula": "Pb5I2F8", "space_group": "R3m", "property": "surface energy and band edges", "of": {"face": "(0 0 0 1)", "terminations": ["Pb, with F at 0.31 Å beneath it as cut", "I, with Pb at 2.29 Å and F at 2.70 Å beneath it as cut"]}, "method": {"name": "r²SCAN+rVV10 on a slab", "program": "dft"}, "notes": ["The cut breaks 19.0 Pb–I (3.61 Å) bonds per nm², for the two new faces together.", "The slab's two sides differ, so its energy and stress are their means, and any pair of numbers is in the order of the terminations.", "The slab is bare and stoichiometric. A learned potential (PET-OMat) chose its cut.", "The values leave out spin–orbit coupling.", "The remaining notes are on the crystal's structure and ground state.", "Without spin–orbit coupling, the gap in r²SCAN+rVV10 of a halide of Tl or Pb is typically about 10% too narrow.", "With spin–orbit coupling a gap in r²SCAN+rVV10 is usually too narrow, so it needn't be nearer the real one than the gap without."], "caution": "Some of these results are doubtful; see the notes after them.", "structure": {"cell": {"a": 4.266, "c": 56.711}, "sites": [["Pb", "3a", 0, 0, 0], ["Pb", "3a", 0, 0, 0.0868], ["Pb", "3a", 0, 0, 0.2721], ["Pb", "3a", 0, 0, 0.4694], ["Pb", "3a", 0, 0, 0.5562], ["I", "3a", 0, 0, 0.7072], ["I", "3a", 0, 0, 0.8431], ["F", "3a", 0, 0, 0.1287], ["F", "3a", 0, 0, 0.2283], ["F", "3a", 0, 0, 0.3233], ["F", "3a", 0, 0, 0.4242], ["F", "3a", 0, 0, 0.5985], ["F", "3a", 0, 0, 0.7753], ["F", "3a", 0, 0, 0.9096], ["F", "3a", 0, 0, 0.9601]], "relaxed_in": "r²SCAN+rVV10", "starting_structure": "a calculated one from the Materials Project", "slab": {"atoms": 30, "thickness_A": 37.8, "surface_cell": {"a": 4.27, "b": 4.27, "gamma": 120.0}}}, "values": {"mean_surface_energy_J_per_m2": null, "ionisation_energy_eV": null, "electron_affinity_eV": null}, "ground_state": {"method": "r²SCAN+rVV10", "program": "dft", "energy_above_hull_meV_per_atom": 48, "magnetic_order": "none"}, "notes_on_the_results": {"notes": ["Those differ slightly, which adds to the error of any difference between the runs, and can by itself fail a check.", "As cut, the slab has an electric field inside, from a polar cut or from charge that passes between its sides, and it wasn't relaxed. Another termination of this face needn't have one. Such a field tilts a slab's levels, and makes its energy depend on its thickness. So its figures are unreliable, and none is given as a value.", "The remaining notes are on the crystal's structure and ground state.", "The crystal's strongest bonds, judged by their lengths, formed layers before its relaxation, and now form a three-dimensional network."], "on_the_method": {"known_error": "None applies, since it gives no value."}}, "run_times": {"this_property": ["The learned potential PET-OMat, first guess at the structure, which DFT may not use (15 atoms): 13 s on 4 vCPUs (Intel Xeon).", "The learned potential PET-OMat, screening and relaxations of candidate slabs, 2 runs: 3.0 min (at most 200 atoms, 1 face) and 14 min (at most 128 atoms, 14 faces) on 16 vCPUs (Intel Xeon).", "r²SCAN+rVV10 single point (30 atoms, 25 k-points, cell with vacuum): 2.5 min on 4 vCPUs (AMD EPYC).", "r²SCAN+rVV10 single point (30 atoms, 169 k-points, cell with vacuum): 2.2 min on 16 vCPUs (Intel Xeon).", "r²SCAN+rVV10 single point (15 atoms, 50 k-points): 17 s on 4 vCPUs (AMD EPYC).", "r²SCAN+rVV10 single point, 5 runs: from 17 s (30 atoms, 30 k-points) to 4.7 min (60 atoms, 104 k-points, cell with vacuum) on 16 vCPUs, summing to 11 min.", "r²SCAN+rVV10 single point with band energies (15 atoms, 25 k-points, bands at 1 k-point): 9 s on 4 vCPUs (AMD EPYC).", "HSE06 single point with band energies (15 atoms, 25 k-points, bands at 3 k-points): 43 s on 16 vCPUs (Intel Xeon).", "Together these used 8.4 vCPU-hours.", "These runs were for 2 cuts of its faces together."]}}